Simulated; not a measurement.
{"formula": "Ba2ZrSe4", "space_group": "I4/mmm", "property": "dielectric response", "method": {"name": "r²SCAN perturbation theory for the field, and r²SCAN+rVV10 finite displacements for the vibrations, at 0 K", "program": "dft", "known_error": "In our tests against measurements, in r²SCAN, electronic permittivities over 5, in transition metals' compounds, were typically 16% too high (12 crystals), and static ones over 40 were from 6 to 130% too high, the largest worst (8, mostly measured at room temperature)."}, "notes": ["In our tests on crystals that have gaps under 1.5 eV and no Pb or Bi, the electronic permittivity was up to 40% off.", "The indices and the reflectance, at normal incidence, hold well below the gap and above the vibrations, and the polarisability is by Clausius and Mossotti's relation. A single permittivity is a mean over directions, and the single index and the reflectance follow from the mean electronic permittivity. The principal indices are listed lowest first, and the birefringence is their spread.", "Tensors have x along a and y in the plane of a and b, and a Born tensor is that of the atom at its site's listed position, with a row for each direction of the field. An element's sites are numbered in the structure's order.", "The listed frequencies are harmonic, at Γ and transverse, with each degenerate set given once. Stability away from Γ wasn't calculated."], "caution": "Some of these results are doubtful; see the notes after them.", "values": {"static_permittivity": 49.1, "electronic_permittivity": 7.63, "ionic_permittivity": 41.5, "refractive_index": 2.76, "principal_refractive_indices": [2.614, 2.832, 2.832], "birefringence": 0.218, "reflectance_below_the_gap": 0.219, "electronic_polarisability_Å3_per_formula_unit": 35.9, "static_permittivity_tensor": [[64.2, 0, 0], [0, 64.2, 0], [0, 0, 18.9]], "electronic_permittivity_tensor": [[8.02, 0, 0], [0, 8.02, 0], [0, 0, 6.83]], "born_charges_e": [{"site": "Ba", "mean": 2.74, "tensor": [[2.58, 0, 0], [0, 2.58, 0], [0, 0, 3.06]]}, {"site": "Zr", "mean": 7.48, "tensor": [[8.49, 0, 0], [0, 8.49, 0], [0, 0, 5.45]]}, {"site": "Se1", "mean": -3.48, "tensor": [[-2.44, 0, 0], [0, -6.47, 0], [0, 0, -1.52]]}, {"site": "Se2", "mean": -3.0, "tensor": [[-2.36, 0, 0], [0, -2.36, 0], [0, 0, -4.27]]}], "infrared_active_frequencies_cm-1": [31, 63, 78, 101, 119, 174, 249], "permittivity_that_each_adds": [14.7, 13.4, 7.22, 2.16, 0.27, 1.58, 2.17], "other_optical_frequencies_cm-1": [50, 77, 84, 106, 190], "highest_polar_longitudinal_frequency_cm-1": 307}, "structure": {"cell": {"a": 5.169, "c": 16.373}, "sites": [["Ba", "4e", 0, 0, 0.359], ["Zr", "2a", 0, 0, 0], ["Se", "4c", 0, 0.5, 0], ["Se", "4e", 0, 0, 0.1652]], "relaxed_in": "r²SCAN+rVV10", "starting_structure": "a calculated one, made by putting other elements into a structure from the Materials Project or the Crystallography Open Database and relaxing it with the learned potential PET-OMat"}, "ground_state": {"method": "r²SCAN+rVV10", "program": "dft", "energy_above_hull_meV_per_atom": 47, "magnetic_order": "none"}, "notes_on_the_results": {"notes": ["The least direct gap is only 0.73 eV in r²SCAN+rVV10, whose gaps are usually too narrow, so the electronic permittivity and the figures that grow with it may be too large. In our tests r²SCAN's ε∞ was 7% above measurement in GaAs, but 29% in Cu₂O, whose band edge has d states.", "Of the 41.5 that the ions add to the mean permittivity, 14.7 comes from the vibration at 31 cm⁻¹ (kinetic energy 73% Se and 26% Ba), 13.4 from that at 63 cm⁻¹ (63% Zr and 32% Se) and 7.22 from that at 78 cm⁻¹ (71% Se and 29% Ba). The polar vibrations' mean frequency, weighted by what each adds and taken over inverse squares, is 46 cm⁻¹.", "The lowest optical vibration's kinetic energy is 73% Se and 26% Ba, and the highest one's 78% Se and 22% Zr.", "The structure's symmetry forbids piezoelectricity.", "The remaining notes are on the crystal's structure and ground state.", "At its size, the gap in r²SCAN+rVV10 is typically 20 to 40% too narrow, by our tests, and can be under half the real one."]}, "run_times": {"this_property": ["r²SCAN+rVV10 finite-difference Γ-point phonons with their ground state (7 atoms, 200 k-points): 6 s on one H100 GPU.", "r²SCAN+rVV10 finite-difference Γ-point phonons with their ground state (7 atoms, 800 k-points): 2.0 min on 16 vCPUs (AMD EPYC).", "r²SCAN DFPT permittivity and Born charges with their ground state (7 atoms, 200 k-points, 600-point k-mesh for the density and further k-points of its own for the field's response): 60 s on 16 vCPUs (AMD EPYC).", "Together these used 49 vCPU-minutes and 6 s of an H100."]}}